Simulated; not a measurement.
{"material": "amorphous Fe₈₄B₁₆", "nominal_atomic_percent": {"B": 16.0, "Fe": 84.0}, "how_its_cells_were_made": "The learned potential PET-OMat-S 1.0 cooled 4 melts of about 100 atoms (starting temperature 2500 to 2800 K) at 68 to 76 K/ps, with its pressure corrected to DFT's, to 45% of their starting temperature, and then to 300 K in a few ps. VASP, in r²SCAN at one k-point, with collinear spin from a ferromagnetic start, then relaxed each glass's atoms and volume at 0 K. So fast a quench leaves more disorder than a real glass has, and the composition may really crystallise or unmix.", "cell": "Number 1 of 4. One cell's values scatter about the glass's.", "atoms_in_the_cell": {"B": 16, "Fe": 84}, "structure": {"method": "A learned potential's quench, relaxed in r²SCAN by VASP.", "cubic_cell_side_angstrom": 10.309, "positions_angstrom": {"B": [[7.69, 1.25, 4.62], [6.32, 4.3, 2.12], [0.08, 1.77, 6.4], [6.75, 9.45, 3.09], [8.23, 6.94, 1.52], [9.37, 7.3, 8.51], [0.1, 9.37, 3.33], [2.61, 6.89, 9.49], [2.68, 0.24, 5.67], [10.0, 4.51, 5.36], [4.26, 7.71, 2.45], [5.25, 1.29, 1.39], [5.03, 9.02, 8.59], [4.88, 4.54, 1.02], [2.75, 3.47, 6.51], [9.12, 4.4, 3.76]], "Fe": [[2.87, 6.65, 3.51], [9.04, 1.94, 0.81], [5.03, 5.79, 2.98], [6.45, 2.81, 0.56], [7.78, 4.5, 5.57], [1.3, 3.07, 5.01], [5.12, 0.49, 9.75], [2.96, 4.95, 10.06], [6.43, 2.1, 5.91], [2.01, 1.63, 6.9], [9.18, 9.34, 8.14], [4.64, 6.98, 8.64], [4.22, 6.4, 5.64], [0.85, 0.7, 4.59], [4.87, 3.83, 6.62], [0.23, 7.54, 6.82], [5.42, 8.2, 6.64], [8.01, 7.85, 6.57], [9.2, 2.57, 4.97], [2.25, 2.55, 2.83], [1.05, 4.9, 3.49], [2.58, 8.53, 5.26], [6.43, 10.28, 7.58], [1.32, 2.2, 0.42], [7.55, 5.62, 3.1], [3.32, 4.43, 4.51], [3.21, 0.3, 3.63], [4.69, 2.91, 2.59], [4.16, 1.83, 7.75], [4.76, 0.13, 5.7], [10.15, 10.24, 0.0], [1.49, 5.76, 5.8], [0.84, 8.2, 9.42], [8.44, 8.2, 3.34], [0.55, 3.76, 7.12], [2.18, 3.21, 8.72], [0.75, 7.51, 3.87], [2.31, 0.63, 9.25], [6.32, 2.43, 8.41], [8.79, 0.41, 3.16], [0.03, 1.46, 8.47], [3.98, 2.67, 0.09], [3.15, 0.71, 1.23], [2.52, 7.57, 7.5], [10.16, 2.73, 2.76], [0.77, 4.41, 0.97], [1.03, 9.83, 6.98], [9.3, 6.34, 4.88], [7.04, 9.64, 5.13], [8.44, 4.29, 1.33], [8.74, 0.58, 6.35], [5.79, 4.05, 4.38], [7.18, 0.17, 1.22], [9.86, 3.68, 9.39], [8.38, 8.4, 10.3], [1.6, 6.72, 1.12], [9.8, 6.06, 2.38], [5.13, 4.54, 9.11], [3.02, 4.65, 2.02], [6.4, 7.7, 2.15], [5.84, 0.96, 3.57], [0.93, 5.81, 8.67], [9.08, 5.47, 7.42], [3.17, 5.2, 7.57], [6.59, 5.87, 0.54], [10.16, 8.35, 1.54], [5.97, 8.45, 10.23], [0.83, 0.53, 2.12], [2.4, 8.78, 2.25], [7.25, 6.99, 8.7], [7.57, 2.83, 3.15], [4.86, 8.56, 4.12], [7.94, 0.89, 9.27], [8.49, 2.84, 7.41], [4.18, 6.7, 0.76], [3.85, 2.19, 5.05], [3.51, 9.74, 7.57], [4.91, 9.56, 1.82], [9.32, 6.08, 10.18], [7.58, 4.39, 9.14], [6.23, 5.68, 7.06], [3.34, 8.82, 10.03], [6.58, 6.84, 4.82], [9.7, 9.05, 5.24]]}}, "density": {"method": "The volume that VASP's r²SCAN gave after the learned potential's quench.", "known_error": "Against 31 measured amorphous metals it was 3% high on average, and its root-mean-square error in a change was 9%.", "g_per_cm3": 7.37}}